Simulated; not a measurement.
{"formula": "RbMgZrSe3", "space_group": "P2_1/m", "property": "magnetic ground state among collinear orders", "method": {"name": "r²SCAN+rVV10", "program": "dft", "known_error": "On metals with no moment on V to Ni or in an f shell in our tests, it told rightly whether a magnet has a net moment or is an antiferromagnet in 4 of 7, gave moments to 7 of 18 that have no magnetic order, and made weak magnets' moments several times too large. Its competing phases and elements may have used any of our builds. Put on one zero, their energies agreed within 0.13 meV per atom in nine of ten, but about one magnetic run in fifty ended in another state."}, "notes": ["The moments are spins alone, and a site's is that within a sphere whose radius is about 0.4 of its atom's shortest bond.", "r²SCAN+rVV10 can give a metal moments that are too large, or that the real one lacks, and can choose the wrong order."], "caution": "Some of these results are doubtful; see the notes after them.", "values": {"magnetic_order": "antiferromagnetic", "kind_of_order_is_decided_in_this_method": false, "net_moment_μB_per_formula_unit": 0.0, "site_moments_μB": {"Zr": [0.52, -0.52]}, "list_of_orders": [{"order": "the ground state's order (spins opposed in none of the Zr–Zr pairs at 3.46 Å, all at 7.84 Å and all at 8.23 Å)", "energy_meV_per_magnetic_atom": -1.0}, {"order": "spins opposed in none of the Zr–Zr pairs at 3.46 Å, none at 7.84 Å and all at 8.23 Å", "energy_meV_per_magnetic_atom": -0.6}, {"order": "spins opposed in none of the Zr–Zr pairs at 3.46 Å, all at 7.84 Å and none at 8.23 Å", "energy_meV_per_magnetic_atom": -0.3}, {"order": "parallel spins", "energy_meV_per_magnetic_atom": 0}]}, "structure": {"cell": {"a": 9.035, "b": 4.046, "c": 9.933, "beta": 111.23}, "sites": [["Rb", "2e", 0.2092, 0.25, 0.2438], ["Mg", "2e", 0.0918, 0.25, 0.6174], ["Zr", "2e", 0.6452, 0.25, 0.1173], ["Se", "2e", 0.1373, 0.25, 0.8802], ["Se", "2e", 0.5284, 0.25, 0.8299], ["Se", "2e", 0.7877, 0.25, 0.4551]], "relaxed_in": "r²SCAN+rVV10", "starting_structure": "a calculated one from the Open Quantum Materials Database"}, "ground_state": {"method": "r²SCAN+rVV10", "program": "dft", "energy_above_hull_meV_per_atom": 69}, "notes_on_the_results": {"notes": ["By their coarse meshes of k-points, the list's energies can be several meV off.", "The magnetic order is undecided, since the lowest states are too close to rank with confidence. One of them has a net moment of 1.0 μB per formula unit, and the values are for another. Spins are parallel out to 6.69 Å, and opposed in all of the Zr–Zr pairs at 7.84 Å and in none at 8.09 Å. The spins form (100) layers 2.5 to 6.0 Å apart, two up and two down.", "This is the lowest state found from 12 collinear starts. The list's distances and energies, per Zr, are from rougher runs with fewer k-points, on the structure relaxed from parallel spins. With the full k-points, and relaxed only where that promised a gain, this state lies 0.6 meV per Zr below parallel spins. Relaxing this order promised next to no gain, so its structure is the one to which the parallel start relaxed. The list leaves out further states, from +23 up.", "The ground state's bands, in r²SCAN+rVV10, touch or overlap only slightly, and that functional can close a real gap."]}}